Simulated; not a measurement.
{"material": "AlN with Mg on 16.7% of the cation sites and Ta on 8.33% of the cation sites, stress-free", "wanted": "its permittivity, stiffness and piezoelectric constants", "series": ["AlN with 8 Mg on cation sites and 4 X on cation sites, in a cell of 48 formula units, stress-free: the element X changes", "AlN with 2n Mg on cation sites and n Ta on cation sites, in a cell of 48 formula units, stress-free: the number n changes", "AlN with 8 X on cation sites and 4 Ta on cation sites, in a cell of 48 formula units, stress-free: the element X changes"], "method": "Plane-wave PAW DFT in our DFT code, at 0 K, in a neutral periodic cell of 48 formula units, Al36Mg8Ta4N48, with a smooth cutoff centred at 570 eV (510 in HSE06). Structures were searched with the learned potential PET-MAD, and relaxed on the forces of r²SCAN+rVV10. The cations are in one fixed quasi-random arrangement. The cell's a and c are relaxed, and it keeps its hexagonal shape. Values in r²SCAN, PBEsol, LDA and HSE06 are each relaxed again in that functional, on its own lattice. Gaps are between the last filled and the first empty level on four k-points that include Γ, after a search for lower electronic states. Optical permittivities and Born charges are by perturbation theory, on k-points that our DFT code refines. The ions' harmonic response, the stiffness and the Berry phases are by finite differences on the k-point (¼, ¼, ¼), and in HSE06 on those four points.", "definitions": "Permittivities are relative and at fixed strain, stiffnesses are at fixed field, and piezoelectric constants are the proper ones. All are those of one domain, with no part from moving walls, hopping defects or a change of phase. Axis 3 is c, from a cation to the anion that it bonds along c, and the tensors are averaged about it. d33f = e33/C33 and e31f = e31 − e33·C13/C33 are a clamped film's, kt² = e33²/(e33² + ε₀·ε33·C33), and the sound speed is the longitudinal one at open circuit. The effective polar frequency is that at which one vibration with all the Born charges' strength would give the ions' part of the permittivity. The shifts are means along axis 3, for a field or a strain along it, and linearity is tested only there. Coordinations are Hoppe's effective ones.", "known_errors": ["Mean errors of r²SCAN+rVV10 against measurements at room temperature, with marks that were set beforehand: undoped wurtzites' stiffness, 5% on 15 values (mark 10%); undoped wurtzites' piezoelectric constants, 17% on 6 values (mark 20%); undoped wurtzites' static permittivity, 8% on 5 values (mark 15%); AlScN's stiffness, 5% on 14 values (mark 10%) and 8% on 6 changes with doping (mark 50%); AlScN's piezoelectric constants e, 10% on 11 values (mark 20%) and 22% on 2 changes with doping (mark 50%); AlScN's piezoelectric constants d, 13% on 7 values (mark 30%); d33 in wurtzite alloys other than AlScN, 57% on 4 values (mark 30%), which misses; their gain in d33, 37% on 6 changes with doping (mark 50%); AlN alloys' coupling, 36% on 7 values (mark 30%) and 65% on 2 changes with doping (mark 50%), which misses; AlN alloys' sound speed, 6% on 5 values (mark 7%) and 20% on 3 changes with doping (mark 50%); AlN alloys' static permittivity, 19% on 8 values (mark 20%); wurtzites' optical permittivity, 12% on 11 values (mark 10%) and 37% on 5 changes with doping (mark 50%), which misses.", "For AlN and its alloys alone, the sizes were off by these amounts: static permittivity −35 to +15% (9 values); constants e −13 to +24% (14 values); constants d −22 to +28% (9 values); coupling −4 to +94% (7 values); stiffness −16 to +14% (19 values); optical permittivity −6 to −3% (3 values).", "Most alloys' measured values are films' or resonators', and laboratories differ by up to about half, so that error may not all be the method's. Strained films, GaN's piezoelectric constants and hosts other than AlN, GaN and ZnO weren't checked against measurements.", "Against denser k-meshes, in three alloys, the semilocal permittivities, stiffnesses and e33 moved by 0.2% at most, and the shears' e by under 2%.", "In 8 polar cells VASP, along our DFT code's patterns of shifts, differed on average by 12.6% in the ions' part of ε33, 1.2% in e33 and 0.3% in C33.", "In 12 nitride alloys, the standard deviation between two or three quasi-random arrangements was 0 to 8% in e33, 1 to 12% in d33f and 0 to 5% in ε33."], "phases": {"wurtzite": {"static_permittivity_33": {"r²SCAN+rVV10": 10.33, "r²SCAN": 10.34, "PBEsol": 11.14, "LDA": 10.9, "HSE06": 10.32}, "static_permittivity_11": {"r²SCAN+rVV10": 8.48, "r²SCAN": 8.51, "PBEsol": 9.06, "LDA": 8.86, "HSE06": 8.43}, "optical_permittivity_33": {"r²SCAN+rVV10": 4.82, "r²SCAN": 4.8, "PBEsol": 5.29, "LDA": 5.21, "HSE06": 4.66}, "optical_permittivity_11": {"r²SCAN+rVV10": 4.57, "r²SCAN": 4.55, "PBEsol": 4.98, "LDA": 4.91, "HSE06": 4.43}, "e33_C_per_m2": {"r²SCAN+rVV10": 1.81, "r²SCAN": 1.75, "PBEsol": 1.9, "LDA": 2.0, "HSE06": 1.81}, "e31_C_per_m2": {"r²SCAN+rVV10": -0.57, "r²SCAN": -0.55, "PBEsol": -0.6, "LDA": -0.63, "HSE06": -0.56}, "e15_C_per_m2": {"r²SCAN+rVV10": -0.28, "r²SCAN": -0.26, "PBEsol": -0.3, "LDA": -0.32, "HSE06": -0.27}, "d33_pm_per_V": {"r²SCAN+rVV10": 9.0, "r²SCAN": 8.6, "PBEsol": 10.7, "LDA": 11.0, "HSE06": 9.1}, "d31_pm_per_V": {"r²SCAN+rVV10": -3.4, "r²SCAN": -3.2, "PBEsol": -4.0, "LDA": -4.1, "HSE06": -3.4}, "d15_pm_per_V": {"r²SCAN+rVV10": -2.7, "r²SCAN": -2.5, "PBEsol": -3.2, "LDA": -3.2, "HSE06": -2.6}, "d33f_pm_per_V": {"r²SCAN+rVV10": 6.38, "r²SCAN": 6.12, "PBEsol": 7.31, "LDA": 7.41, "HSE06": 6.42}, "e31f_C_per_m2": {"r²SCAN+rVV10": -1.29, "r²SCAN": -1.22, "PBEsol": -1.41, "LDA": -1.51, "HSE06": -1.28}, "thickness_coupling_kt2_percent": {"r²SCAN+rVV10": 11.2, "r²SCAN": 10.4, "PBEsol": 12.3, "LDA": 13.3, "HSE06": 11.3}, "C33_GPa": {"r²SCAN+rVV10": 285, "r²SCAN": 285, "PBEsol": 260, "LDA": 270, "HSE06": 282}, "C11_GPa": {"r²SCAN+rVV10": 340, "r²SCAN": 339, "PBEsol": 316, "LDA": 331, "HSE06": 339}, "C12_GPa": {"r²SCAN+rVV10": 134, "r²SCAN": 131, "PBEsol": 130, "LDA": 138, "HSE06": 134}, "C13_GPa": {"r²SCAN+rVV10": 113, "r²SCAN": 110, "PBEsol": 111, "LDA": 118, "HSE06": 113}, "C44_GPa": {"r²SCAN+rVV10": 104, "r²SCAN": 105, "PBEsol": 95, "LDA": 99, "HSE06": 105}, "sound_speed_along_c_km_per_s": {"r²SCAN+rVV10": 8.92, "r²SCAN": 8.91, "PBEsol": 8.6, "LDA": 8.71, "HSE06": 8.88}, "gap_eV": {"r²SCAN+rVV10": 2.34, "r²SCAN": 2.35, "PBEsol": 1.99, "LDA": 1.97, "HSE06": 3.25}, "lattice_constants_A": {"r²SCAN+rVV10": [3.18, 5.024], "r²SCAN": [3.184, 5.033], "PBEsol": [3.189, 5.03], "LDA": [3.163, 4.986], "HSE06": [3.182, 5.021]}, "what_explains_them_in_r²SCAN+rVV10": {"c_over_a": 1.58, "mean_u": 0.3846, "least_and_most_buckling_of_a_column_A": [0.39, 0.68], "volume_per_cation_site_A3": 21.99, "density_g_per_cm3": 4.029, "by_element": {"Al": {"coordination": 3.9, "bond_A": 1.894, "bader_charge_e": 2.5, "born_charge_11_33_e": [2.59, 2.72], "shift_against_N_pm_per_MV_per_cm": 0.23, "shift_against_N_pm_per_percent_of_strain": 0.94}, "Mg": {"coordination": 3.9, "bond_A": 2.046, "bader_charge_e": 1.7, "born_charge_11_33_e": [1.82, 2.03], "shift_against_N_pm_per_MV_per_cm": 0.28, "shift_against_N_pm_per_percent_of_strain": 1.53}, "Ta": {"coordination": 3.9, "bond_A": 1.943, "bader_charge_e": 2.5, "born_charge_11_33_e": [3.66, 4.24], "shift_against_N_pm_per_MV_per_cm": 0.26, "shift_against_N_pm_per_percent_of_strain": 1.79}, "N": {"coordination": 3.9, "bond_A": 1.917, "bader_charge_e": -2.36, "born_charge_11_33_e": [-2.56, -2.73]}}, "largest_shear_stress_that_the_held_shape_leaves_GPa": 0.6, "effective_polar_frequency_11_33_per_cm": [633, 569], "ions'_part_of_the_permittivity_33": {"linear": 5.51, "between fields of ±1 MV/cm": 5.51}, "with_the_ions_clamped": {"e33_C_per_m2": -0.45, "C33_GPa": 426}, "ions'_part_of_e33_C_per_m2": {"linear": 2.27, "between strains of ±0.5%": 2.26}}}}, "changes": {"from": "AlN, stress-free", "the wurtzite phase's static permittivity along c": {"r²SCAN+rVV10": 1.18, "r²SCAN": 1.17, "PBEsol": 1.35, "LDA": 1.37, "HSE06": 1.17, "methods_agree_on_the_sign": "yes"}, "the wurtzite phase's e33, in C/m²": {"r²SCAN+rVV10": 0.3, "r²SCAN": 0.29, "PBEsol": 0.31, "LDA": 0.36, "HSE06": 0.28, "methods_agree_on_the_sign": "yes"}, "the wurtzite phase's d33 with its plane clamped, in pm/V": {"r²SCAN+rVV10": 2.46, "r²SCAN": 2.31, "PBEsol": 2.83, "LDA": 2.98, "HSE06": 2.4, "methods_agree_on_the_sign": "yes"}, "the wurtzite phase's thickness coupling kt², in %": {"r²SCAN+rVV10": 4.4, "r²SCAN": 4.0, "PBEsol": 4.7, "LDA": 5.4, "HSE06": 4.2, "methods_agree_on_the_sign": "yes"}, "the wurtzite phase's C33, in GPa": {"r²SCAN+rVV10": -99, "r²SCAN": -99, "PBEsol": -94, "LDA": -101, "HSE06": -99, "methods_agree_on_the_sign": "yes"}}, "r²SCAN+rVV10_structure_of_the_wurtzite_phase": {"cell_A": [[9.539, 0.0, 0.0], [0.0, 11.015, 0.0], [0.0, 0.0, 10.047]], "fractional_positions": {"Al": "0.9994 0.0013 0.9975; 0.1609 0.2503 0.0002; 0.9970 0.1648 0.2476; 0.1570 0.4114 0.2516; 0.9975 0.0016 0.5003; 0.1582 0.2528 0.4930; 0.9922 0.1669 0.7523; 0.1562 0.4177 0.7551; 0.9974 0.4999 0.0005; 0.0019 0.6616 0.2545; 0.1629 0.9250 0.2562; 0.9955 0.4960 0.5023; 0.1561 0.7551 0.4984; 0.9918 0.6626 0.7516; 0.1590 0.9224 0.7564; 0.3322 0.1697 0.2592; 0.5032 0.4074 0.2550; 0.5056 0.2494 0.4909; 0.3336 0.4915 0.9996; 0.5062 0.7532 0.9901; 0.5027 0.9304 0.2579; 0.5066 0.7549 0.5008; 0.5069 0.9194 0.7527; 0.8308 0.2468 0.9994; 0.6696 0.1631 0.2520; 0.6714 0.9993 0.4997; 0.8337 0.2501 0.4996; 0.6744 0.1643 0.7508; 0.8341 0.4155 0.7512; 0.6673 0.4983 0.9937; 0.8401 0.7520 0.9910; 0.8360 0.9248 0.2524; 0.6731 0.4926 0.5070; 0.8394 0.7542 0.5032; 0.6773 0.6652 0.7537; 0.8358 0.9184 0.7527", "Mg": "0.1549 0.7554 0.9961; 0.3329 0.9997 0.0016; 0.5059 0.2507 0.0024; 0.3322 0.9984 0.4877; 0.5071 0.4153 0.7543; 0.3311 0.4899 0.4964; 0.6698 0.0002 0.9973; 0.8388 0.4098 0.2490", "Ta": "0.3310 0.1665 0.7385; 0.3297 0.6674 0.2495; 0.3321 0.6678 0.7526; 0.6717 0.6692 0.2447", "N": "0.0005 0.9999 0.1903; 0.1656 0.2483 0.1904; 0.9975 0.1647 0.4389; 0.1505 0.4132 0.4364; 0.9982 0.0037 0.6892; 0.1558 0.2552 0.6872; 0.9993 0.1690 0.9402; 0.1641 0.4167 0.9437; 0.0108 0.5071 0.1869; 0.1636 0.7527 0.2044; 0.9975 0.6640 0.4438; 0.1502 0.9120 0.4413; 0.9989 0.5002 0.6927; 0.1597 0.7516 0.6920; 0.9888 0.6577 0.9355; 0.1560 0.9243 0.9365; 0.3324 0.0022 0.2134; 0.5005 0.2455 0.2085; 0.3294 0.1816 0.4492; 0.5150 0.4149 0.4414; 0.3332 0.9924 0.6982; 0.5064 0.2396 0.6833; 0.3221 0.1773 0.9264; 0.5005 0.4282 0.9545; 0.3312 0.4957 0.1983; 0.4984 0.7570 0.1875; 0.3339 0.6789 0.4419; 0.5150 0.9099 0.4422; 0.3187 0.5044 0.7011; 0.5078 0.7465 0.6891; 0.3403 0.6607 0.9461; 0.5000 0.9056 0.9329; 0.6686 0.9973 0.2034; 0.8328 0.2367 0.1870; 0.6710 0.1637 0.4437; 0.8336 0.4153 0.4519; 0.6705 0.9977 0.6899; 0.8347 0.2512 0.6893; 0.6771 0.1712 0.9309; 0.8337 0.4158 0.9442; 0.6577 0.5060 0.1892; 0.8428 0.7519 0.1899; 0.6700 0.6655 0.4390; 0.8357 0.9149 0.4419; 0.6797 0.5079 0.6926; 0.8342 0.7523 0.6901; 0.6708 0.6678 0.9470; 0.8457 0.9105 0.9376"}}, "run_times": ["one phase's search with PET-MAD, and its r²SCAN+rVV10 relaxations in our DFT code, 2 runs (96 atoms): 186 to 250 s each on 8 vCPUs (AMD EPYC).", "r²SCAN+rVV10 relaxations and responses to fields and strains, for 1 phase, in our DFT code (96 atoms): 998 s on 16 vCPUs (AMD EPYC).", "the phases relaxed again in r²SCAN, in our DFT code, with steps from PET-MAD (96 atoms): 72 s on 8 vCPUs (AMD EPYC).", "r²SCAN relaxations and responses to fields and strains, for 1 phase, in our DFT code (96 atoms): 552 s on 16 vCPUs (AMD EPYC).", "the phases relaxed again in PBEsol, in our DFT code, with steps from PET-MAD (96 atoms): 29 s on 8 vCPUs (AMD EPYC).", "PBEsol relaxations and responses to fields and strains, for 1 phase, in our DFT code (96 atoms): 444 s on 16 vCPUs (AMD EPYC).", "the phases relaxed again in LDA, in our DFT code, with steps from PET-MAD (96 atoms): 50 s on 8 vCPUs (AMD EPYC).", "LDA relaxations and responses to fields and strains, for 1 phase, in our DFT code (96 atoms): 208 s on 16 vCPUs (AMD EPYC).", "HSE06 relaxations and responses to fields and strains, for 1 phase, in our DFT code (96 atoms): 126 s on one H200."]}